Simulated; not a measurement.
{"formula": "AgIrBr4", "space_group": "C2/m", "property": "relaxed structure and formation energy", "method": {"name": "r²SCAN+rVV10", "program": "dft", "known_error": "On layered crystals in our tests, it missed measured formation enthalpies by 0.08 eV per atom and volumes by 1.9% on average. Its competing phases and elements may have used any of our builds. Put on one zero, their energies agreed within 0.13 meV per atom in nine of ten, but about one magnetic run in fifty ended in another state."}, "notes": ["A learned potential took the relaxation's first steps, and DFT finished it. No distortion of lower symmetry was looked for, except any that an order of spins or orbitals brings, so the crystal may be unstable against one.", "The values with spin–orbit coupling rest on a further run, with no atom moved. All the others leave it out.", "The hull is built from a list of measured and predicted phases of these elements, in the same method. Most of those were relaxed by a learned potential and then loosely by DFT, which in a few left the potential's cell as it was.", "In our tests the cohesive energies of 22 transition metals missed by 0.4 eV per atom on average, and a compound carries its elements' errors in proportion.", "A label such as Br1 counts that element's sites, in the structure's order.", "The formation energy is relative to fcc Ag, fcc Ir and solid Br₂.", "Our list of phases has no other structure of this formula, so none was compared.", "r²SCAN+rVV10 puts Cu's and Ag's filled d levels too high, so such a compound's gap is typically 1 to 2 eV too narrow, and can close."], "structure": {"cell": {"a": 11.692, "b": 3.748, "c": 7.129, "beta": 102.53}, "sites": [["Ag", "2a", 0, 0, 0], ["Ir", "2d", 0, 0.5, 0.5], ["Br", "4i", 0.1189, 0, 0.4091], ["Br", "4i", 0.3726, 0, 0.1688]], "relaxed_in": "r²SCAN+rVV10", "before_relaxation": {"source": "a calculated one from the Alexandria database", "space_group": "C2/m", "cell": {"a": 12.549, "b": 3.811, "c": 7.387, "beta": 99.07}, "sites": [["Ag", "2a", 0, 0, 0], ["Ir", "2d", 0, 0.5, 0.5], ["Br", "4i", 0.1122, 0, 0.4083], ["Br", "4i", 0.3892, 0, 0.1844]]}}, "values": {"formation_energy_eV_per_atom": -0.367, "energy_above_hull_meV_per_atom": 37, "cohesive_energy_eV_per_atom": 3.15, "band_gap_eV": 0.9, "gap_is_direct": false, "least_direct_gap_eV": 1.46, "density_g_per_cm3": 6.75, "volume_Å3_per_atom": 25.42, "magnetic_order": "none", "formation_energy_with_spin_orbit_eV_per_atom": -0.364, "band_gap_with_spin_orbit_eV": 0.95, "least_direct_gap_with_spin_orbit_eV": 1.49, "dimensions_of_bonding": 2, "is_polar": false, "nearest_neighbours_Å": {"Ir–Br": 2.5, "Ag–Br": 2.82}, "neighbours": {"Ag": "6 Br (4 at 2.82 and 2 at 2.95 Å) [AgBr₆ octahedron, angles 76 to 104°]", "Ir": "6 Br at 2.50 Å [IrBr₆ octahedron, angles 83 to 97°]", "Br1": "2 Ir at 2.50 Å (97° apart) and 1 Ag at 2.95 Å", "Br2": "1 Ir at 2.50 Å and 2 Ag at 2.82 Å"}, "shortest_distances_of_other_pairs_Å": {"Ag–Ag": 3.75, "Ir–Ir": 3.75}, "lowest_mixture_of_other_formulas": [{"formula": "IrBr3", "space_group": "Fddd", "share_of_atoms": 0.667, "formation_energy_eV_per_atom": -0.388, "structure_is_by_analogy": true}, {"formula": "AgBr", "space_group": "Fm-3m", "share_of_atoms": 0.333, "formation_energy_eV_per_atom": -0.436, "structure_is_from": "the Materials Project"}], "energy_above_that_mixture_meV_per_atom": 37}, "notes_on_the_results": {"notes": ["Through its 6 Br, Ag shares edges with 2 Ag and 4 Ir. Through its 6 Br, Ir shares edges with 4 Ag and 2 Ir.", "The strongest bonds, judged by their lengths, form layers, and the shortest contact between those is Br–Br at 3.59 Å.", "No lower state came from starting with parallel or opposed spins.", "The band gap is indirect, from the zone-boundary point k = (1, 0, 0) to a point near k = (1, 0.27, 0). The least direct gap lies at a point near k = (1, 0.32, −0.5). Here k is in the reciprocal axes of the conventional cell."]}, "run_times": {"relaxation_and_ground_state": ["The learned potential PET-MAD, first guess at the structure, which DFT may not use (6 atoms): 17 s on 4 vCPUs (Intel Xeon).", "r²SCAN+rVV10 single point, 4 runs (6 atoms): from 5 s (96 k-points, light settings) to 14 s (288 k-points) on 4 vCPUs (Intel Xeon), summing to 33 s.", "r²SCAN+rVV10 single point (12 atoms, 48 k-points, spin-polarised, light settings): 5 s on 16 vCPUs (Intel Xeon).", "r²SCAN+rVV10 relaxation, 2 runs (6 atoms): 6 s (120 k-points, 7 steps) and 7 s (288 k-points, 2 steps) on 16 vCPUs (Intel Xeon).", "r²SCAN+rVV10 single point with band energies (6 atoms, 200 k-points, bands at 235 k-points): 4 s on 16 vCPUs (AMD EPYC).", "r²SCAN+rVV10 single point with band energies, 2 runs (6 atoms, 200 k-points): 10 s (bands at 37 k-points) and 10 s (bands at 15 k-points) on 4 vCPUs (Intel Xeon).", "r²SCAN+rVV10+SOC single point with band energies (6 atoms, 96 k-points, bands at 14 k-points): 5 s on 16 vCPUs (Intel Xeon).", "Together these used 12 vCPU-minutes."]}}